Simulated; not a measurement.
{"formula": "Cu3Mn2O8", "space_group": "P-1", "property": "orbital make-up of the electronic states", "method": {"name": "r²SCAN+U (U = 3 eV on Cu and 1.7 eV on Mn), with Löwdin's projections of the states", "program": "our DFT code", "known_error": "In our tests on eleven compounds of Cr to Ni, VASP's U, which acts on other orbitals than our DFT code's, gave the d states 1 to 9 points more of the valence edge, in one made the lowest empty state another band's, and moved the d states' centre up by up to 0.4 eV and the anion's p down by up to 0.6 in the five where those were compared, while another choice of orbitals often changes a share by 10 to 60% of itself."}, "notes": ["Our DFT code projects the states on free atoms' orbitals, made orthogonal by Löwdin's method, and our own script averages over energy, so counts and shares are approximate.", "A shell's centre is the mean energy of the middle 80% of its filled states, over all its element's atoms, and its marks are the means around their 10% and 90% points. Its count includes its share of the bonds, so a formally empty shell has one too.", "What a shell has below the lowest energy that is counted, as in the 2s bands of N, O and F, is left out, so its count can be short.", "Energies are from the valence-band top, and states are counted down to −12 eV. A shell may have gaps between its marks, so its centre is a mean and needn't be a level. Weight in a distant band can pull a mark far out, and the centre too.", "The U lowers the filled states of the shell that it acts on and raises the empty ones, so these figures depend on its size.", "The shares of the highest filled and the lowest empty state are means over any states that are degenerate with them. Those within 0.3 eV can differ, since a flatter band nearby can outweigh that state.", "The rest of the states lies in shells that aren't named, such as most elements' outer s, or in no orbital, as between the atoms. Most metals' empty p shells aren't projected on, so their neighbours' counts and shares take in part of that weight.", "The remaining notes are on the crystal's structure and ground state.", "In our tests on ten oxides and oxychlorides of divalent Cu, the gap in r²SCAN with a U missed measured ones by 0.4 eV on average, and was from 1.0 too narrow to 0.4 too wide.", "r²SCAN+U can choose the wrong magnetic order, or give one to a crystal that really has none.", "Where Cu is beyond divalent, the gap and the moments can be false: r²SCAN with a U gave both to LaCuO₃, whose films are paramagnetic metals (Wang et al., arXiv:2504.07369, 2025)."], "caution": "The crystal's structure or ground state is in some doubt; see the notes after the results.", "structure": {"cell": {"a": 5.05, "b": 5.372, "c": 6.406, "alpha": 69.58, "beta": 87.25, "gamma": 68.3}, "sites": [["Cu", "1a", 0, 0, 0], ["Cu", "2i", 0.2715, 0.2108, 0.3183], ["Mn", "2i", 0.3636, 0.3495, 0.7792], ["O", "2i", 0.1384, 0.6769, 0.6453], ["O", "2i", 0.2252, 0.2076, 0.0231], ["O", "2i", 0.3148, 0.6399, 0.1707], ["O", "2i", 0.3763, 0.1379, 0.6258]], "relaxed_in": "r²SCAN+U (U = 3 eV on Cu and 1.7 eV on Mn)", "starting_structure": "a calculated one from the Open Quantum Materials Database"}, "values": {"filled_shells": {"Cu 3d": {"electrons_per_atom": 9.2, "centre_eV": -3.73, "lower_mark_eV": -6.0, "upper_mark_eV": -1.8}, "Mn 3d": {"electrons_per_atom": 4.8, "centre_eV": -4.46, "lower_mark_eV": -6.4, "upper_mark_eV": -1.1}, "O 2p": {"electrons_per_atom": 4.9, "centre_eV": -3.58, "lower_mark_eV": -6.2, "upper_mark_eV": -1.0}}, "shares_within_0.3_eV_of_the_valence_band_top_percent": {"O 2p": 64, "Mn 3d": 25, "Cu 3d": 8, "the rest": 3}, "shares_within_0.3_eV_of_the_conduction_band_bottom_percent": {"Cu 3d": 47, "O 2p": 23, "Mn 3d": 23, "the rest": 7}, "shares_of_the_highest_filled_state_percent": {"O 2p": 63, "Mn 3d": 26, "Cu 3d": 8, "the rest": 2}, "shares_of_the_lowest_empty_state_percent": {"Cu 3d": 50, "Mn 3d": 23, "O 2p": 20, "the rest": 7}}, "ground_state": {"method": "r²SCAN+U", "program": "our DFT code", "energy_above_hull_meV_per_atom": 190, "magnetic_order": "antiferromagnetic"}, "notes_on_the_results": {"notes": ["The remaining notes are on the crystal's structure and ground state.", "In rougher runs, whose k-points may differ, another magnetic order lies only 3.4 meV per Cu or Mn atom above the one that is given, and has a gap in r²SCAN+U that is about 0.3 eV narrower.", "The electrons with a U may settle in several states, and this is the lowest that a search found in this cell."]}, "run_times": {"this_property": ["Our DFT code, r²SCAN+U single point with density of states (26 atoms, 108 k-points, 660-point k-mesh for the density of states, spin-polarised): 7.5 min on 16 vCPUs (Intel Xeon)."]}}